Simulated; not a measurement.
{"formula": "Ti2Sb", "space_group": "P4/nmm", "property": "Mössbauer parameters", "of": {"nucleus": "121Sb"}, "method": {"name": "r²SCAN", "program": "dft", "known_error": "In our tests its isomer shifts missed 16 measured ones by 0.5 mm/s on average, and its quadrupole couplings missed 83 measured ones of various elements, three of them Sb's, by 10% in the median."}, "notes": ["The parameters are for atoms at rest. Velocities are for the γ ray of 37.13 keV. The coupling is eQVzz, for the ground level's tabulated quadrupole moment Q of −543 mb (Stone, IAEA, INDC(NDS)-0833, 2021).", "The hyperfine field rests on the calculated magnetic order, leaves out its orbital and dipolar parts, and isn't given as a value. At Sb in Pd₂MnSb it was 15% too large (Phys. Rev. C 13, OSTI 7362589).", "The isomer shift is against InSb, from the density at the nucleus by a straight line that is fitted to the measured shifts of 16 sites. In our tests that line put InSb itself at +0.47 mm/s, and not at zero. How well it ranks similar crystals hasn't been tested.", "Spin–orbit coupling is left out, which can move the gradients at and beside Sb. In our tests it moved some heavy elements' by next to nothing, and Bi's in Bi₂Se₃ by over half.", "The gradients are those of the magnetic state, whose order, uneven filling of the orbitals or slight distortion can give a site a gradient or an asymmetry that the structure's symmetry forbids."], "caution": "The crystal's structure or ground state is in some doubt; see the notes after the results.", "structure": {"origin_choice": 2, "cell": {"a": 3.956, "c": 7.328}, "sites": [["Ti", "2a", 0.75, 0.25, 0], ["Ti", "2c", 0.25, 0.25, 0.3413], ["Sb", "2c", 0.25, 0.25, 0.7231]], "relaxed_in": "r²SCAN", "starting_structure": "a calculated one from the Alexandria database"}, "values": {"sites": {"Sb": {"isomer_shift_mm_per_s": 2.38, "quadrupole_coupling_mm_per_s": 1.54, "Vzz_1e21_V_per_m2": -3.5, "asymmetry": 0, "Vzz_axis": "along c (towards a neighbouring Ti)", "contact_hyperfine_field_T": null}}}, "ground_state": {"method": "r²SCAN", "program": "dft", "energy_above_hull_meV_per_atom": 17, "magnetic_order": "antiferromagnetic"}, "notes_on_the_results": {"notes": ["At Sb the calculation gives a contact hyperfine field of size 9.5 T.", "By Löwdin's projections, Sb's valence shell holds 1.53 s and 3.97 p electrons, of which the p orbital along the axis of Vzz holds 1.36 electrons, and the two across it 1.31 each on average. These counts move charge from anions to cations, so they compare only between sites with like neighbours, and to about 0.03 electron. In our tests an imbalance of under 0.2 electron followed the gradient poorly. In a few test crystals an s electron was worth about −19 mm/s of shift, and a p electron +1.", "The remaining notes are on the crystal's structure and ground state.", "The crystal's relaxation began in space group C2/m with 6 atoms in the primitive cell, and ended within 0.03 Å of the higher symmetry of space group P4/nmm.", "The crystal lies 17 meV per atom above another structure of this formula, one from our own calculations in space group Cmce.", "Only some starts reach its moments, and DFT often gives such a metal moments that the real one lacks, so this one's may not be real."]}, "run_times": {"this_property": ["r²SCAN single point with electric field gradients, 2 runs (12 atoms, spin-polarised): 61 s (768 k-points) and 1.9 min (392 k-points) on 16 vCPUs (AMD EPYC).", "r²SCAN single point (12 atoms, 400 k-points, spin-polarised): 50 s on 16 vCPUs (AMD EPYC).", "Together these used 59 vCPU-minutes."]}}